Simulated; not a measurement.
{"formula": "AgPdInO4", "space_group": "Imma", "property": "effective masses", "method": {"name": "r²SCAN without spin–orbit coupling or phonons, as the bare bands' conductivity masses, averaged over each edge's carriers at 300 K", "program": "The DFT code and BoltzTraP2 26.3.1"}, "notes": ["A carrier's mass is the harmonic mean over directions.", "The distance to the next band is the least at one k-point, among the states within 0.1 eV of the edge.", "Coordinates of k are in the reciprocal axes of the conventional cell.", "The remaining notes are on the crystal's structure and ground state.", "r²SCAN puts Cu's and Ag's filled d levels too high, so such a compound's gap is typically 0.8 to 1.5 eV too narrow, and can close."], "caution": "Some of these results are doubtful; see the notes after them.", "values": {"electron_mass_mₑ": 0.48, "electron_masses_by_direction_mₑ": {"along b": 0.36, "along c": 0.49, "along a": 0.74}, "electron_density_of_states_mass_mₑ": 0.49, "effective_density_of_conduction_states_at_300_K_per_cm3": 8.7e+18, "conduction_bottom_at": "zone-boundary point k = (0, 0, 1)", "distance_to_the_next_conduction_band_eV": 0.84, "hole_mass_mₑ": 1.8, "hole_masses_by_direction_mₑ": {"along a": 0.87, "along c": 2.1, "along b": 17}, "hole_density_of_states_mass_mₑ": 4.2, "effective_density_of_valence_states_at_300_K_per_cm3": 2.2e+20, "valence_top_at": "near k = (0, 0, 0.41)", "distance_to_the_next_valence_band_eV": 0.19}, "structure": {"cell": {"a": 6.193, "b": 6.57, "c": 9.075}, "sites": [["Ag", "4e", 0, 0.25, 0.6389], ["Pd", "4c", 0.25, 0.25, 0.25], ["In", "4a", 0, 0, 0], ["O", "8h", 0, 0.0499, 0.242], ["O", "8i", 0.2257, 0.25, 0.027]], "relaxed_in": "r²SCAN", "starting_structure": "a calculated one from the Alexandria database"}, "ground_state": {"method": "r²SCAN", "program": "dft", "energy_above_hull_meV_per_atom": 74, "magnetic_order": "none"}, "notes_on_the_results": {"notes": ["The gap of these bands, 0.37 eV, is well under HSE06's with spin–orbit coupling, 1.34, so their edges may be other states than the real ones, or have other shapes."], "on_the_method": {"known_error": "These bands' gap is far from HSE06's, which our tests don't cover, and a light band's mass can then be off by a factor of two or more."}}, "run_times": {"this_property": ["r²SCAN single point with band energies, 2 runs (14 atoms, 5×5×5 k-mesh): 21 s (bands at 58 k-points) and 22 s (bands at 61 k-points) on 4 vCPUs (AMD EPYC).", "r²SCAN single point with band energies, 4 runs (14 atoms, 5×5×5 k-mesh): from 13 s (bands at 249 k-points) to 23 s (bands at 289 k-points) on 16 vCPUs (AMD EPYC), summing to 71 s.", "BoltzTraP2, band interpolation and Boltzmann transport (14 atoms, 6 bands, 617 irreducible k-points): 35 s on 4 vCPUs (AMD EPYC).", "Together these used 24 vCPU-minutes."]}}